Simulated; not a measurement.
{"formula": "CeRuAsO", "space_group": "P4/nmm", "property": "orbital make-up of the electronic states", "method": {"name": "r²SCAN, with Löwdin's projections of the states", "program": "our DFT code", "known_error": "In our tests on 61 crystals, our DFT code and VASP agreed within 0.05 eV on a centre and 1 point on a share nine times in ten, but another choice of orbitals often changes a share by 10 to 60% of itself, and typically moves a centre by 0.1 eV, or by 0.3 for an early metal's d and 0.7 for a metal's p."}, "notes": ["Our DFT code projects the states on free atoms' orbitals, made orthogonal by Löwdin's method, and our own script averages over energy, so counts and shares are approximate.", "A shell's centre is the mean energy of the middle 80% of its filled states, over all its element's atoms, and its marks are the means around their 10% and 90% points. Its count includes its share of the bonds, so a formally empty shell has one too.", "What a shell has below the lowest energy that is counted, as in the 2s bands of N, O and F, is left out, so its count can be short.", "Energies are from the Fermi level, and states are counted down to −12 eV, or −17 for As 4s. A shell may have gaps between its marks, so its centre is a mean and needn't be a level. Weight in a distant band can pull a mark far out, and the centre too.", "Densities of states are of both spins, and are converged to about 5%, except beside narrow peaks and in dips. Those at the Fermi level are averaged over about 0.1 eV, so beside a steep edge they take in its tail.", "The rest of the states lies in shells that aren't named, such as most elements' outer s, or in no orbital, as between the atoms. Most metals' empty p shells aren't projected on, so their neighbours' counts and shares take in part of that weight.", "The d shell of Ce is wide enough to take in part of the neighbours' states, so its weight in the filled states and at the Fermi level can be too high.", "These states are calculated without spin–orbit coupling, which would split Ce 4f.", "The remaining notes are on the crystal's structure and ground state.", "r²SCAN leaves the 4f electron of trivalent Ce at the Fermi level, which can make an insulator a metal. A partly filled 4f shell has several states in r²SCAN, and a calculation can end in one that is up to 0.1 eV per atom above the lowest.", "r²SCAN can give a metal moments that are too large, or that the real one lacks, and can choose the wrong order."], "caution": "The crystal's structure or ground state is in some doubt; see the notes after the results.", "structure": {"origin_choice": 2, "cell": {"a": 4.09, "c": 8.217}, "sites": [["Ce", "2c", 0.25, 0.25, 0.3565], ["Ru", "2a", 0.75, 0.25, 0], ["As", "2c", 0.25, 0.25, 0.844], ["O", "2b", 0.75, 0.25, 0.5]], "relaxed_in": "r²SCAN", "starting_structure": "a calculated one from the Materials Project"}, "values": {"filled_shells": {"Ce 5d": {"electrons_per_atom": 1.5, "centre_eV": -4.46, "lower_mark_eV": -6.6, "upper_mark_eV": -1.1}, "Ce 4f": {"electrons_per_atom": 1.1, "centre_eV": -0.94, "lower_mark_eV": -4.4, "upper_mark_eV": 0.0}, "Ru 4d": {"electrons_per_atom": 7.5, "centre_eV": -2.44, "lower_mark_eV": -5.1, "upper_mark_eV": -0.6}, "As 4s": {"electrons_per_atom": 1.5, "centre_eV": -11.78, "lower_mark_eV": -12.3, "upper_mark_eV": -8.0}, "As 4p": {"electrons_per_atom": 3.4, "centre_eV": -4.03, "lower_mark_eV": -5.6, "upper_mark_eV": -1.7}, "O 2p": {"electrons_per_atom": 4.7, "centre_eV": -4.64, "lower_mark_eV": -5.5, "upper_mark_eV": -3.6}}, "mean_states_per_eV_per_atom_in_ranges_from_the_fermi_level": {"−1.5 to 0 eV": 0.73, "−0.3 to 0 eV": 0.78, "0 to 0.3 eV": 0.4, "0 to 1.5 eV": 1.96}, "shares_at_the_fermi_level_percent": {"Ce 4f": 66, "Ru 4d": 23, "Ce 5d": 4, "As 4p": 4, "O 2p": 1, "the rest": 2}}, "ground_state": {"method": "r²SCAN", "program": "our DFT code", "energy_above_hull_meV_per_atom": 0, "magnetic_order": "ferromagnetic", "kind_of_order_is_decided_in_this_method": false}, "notes_on_the_results": {"notes": ["Within 1.5 eV of the Fermi level the density of states, per eV and atom and averaged over about 0.1 eV, is highest (4.88) at +1.30 eV. Within 1.5 eV of the Fermi level it is lowest (0.37) at +0.15 eV.", "The remaining notes are on the crystal's structure and ground state.", "The magnetic order is undecided, since the states that were compared may fill their orbitals differently."]}, "run_times": {"this_property": ["Our DFT code, r²SCAN single point with density of states (8 atoms, 405 k-points, 2,048-point k-mesh for the density of states, spin-polarised): 43 s on 16 vCPUs (AMD EPYC)."]}}